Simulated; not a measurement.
{"formula": "ZnGa8Al2", "space_group": "P4/mmm", "property": "electric field gradients and quadrupole couplings", "method": {"name": "r²SCAN", "program": "dft", "known_error": "In our tests on 74 crystals, 83 quadrupole couplings of various elements lay typically 10% from the measured ones, and within 25% four times in five, though small ones can be far off."}, "notes": ["The gradients are for atoms at rest. Vzz is the tensor's principal value of largest size. A coupling is the size of eQVzz/h, for the isotope's tabulated quadrupole moment Q (Stone, IAEA, INDC(NDS)-0833, 2021). A site's number counts its element's sites in the structure's order."], "caution": "Some of these results are doubtful; see the notes after them.", "values": {"sites": {"Zn": {"Vzz_1e21_V_per_m2": 1.55, "asymmetry": 0.0, "isotope": "67Zn", "quadrupole_coupling_size_MHz": 4.56, "highest_NQR_line_MHz": 1.37}, "Ga1": {"Vzz_1e21_V_per_m2": 3.37, "asymmetry": 0.66, "isotope": "69Ga", "quadrupole_coupling_size_MHz": 14.0, "highest_NQR_line_MHz": 7.46}, "Ga2": {"Vzz_1e21_V_per_m2": -1.74, "asymmetry": 0.0, "isotope": "69Ga", "quadrupole_coupling_size_MHz": 7.19, "highest_NQR_line_MHz": 3.6}, "Ga3": {"Vzz_1e21_V_per_m2": 3.97, "asymmetry": 0.01, "isotope": "69Ga", "quadrupole_coupling_size_MHz": 16.4, "highest_NQR_line_MHz": 8.21}, "Al": {"Vzz_1e21_V_per_m2": 0.07, "asymmetry": 0.0, "Vzz_axis": "along c", "isotope": "27Al", "quadrupole_coupling_size_MHz": 0.232, "highest_NQR_line_MHz": 0.07}}}, "structure": {"cell": {"a": 4.431, "c": 9.919}, "sites": [["Zn", "1a", 0, 0, 0], ["Ga", "2e", 0, 0.5, 0.5], ["Ga", "2h", 0.5, 0.5, 0.3089], ["Ga", "4i", 0, 0.5, 0.1435], ["Al", "2g", 0, 0, 0.3236]], "relaxed_in": "r²SCAN", "starting_structure": "a calculated one from the Alexandria database"}, "ground_state": {"method": "r²SCAN", "program": "dft", "energy_above_hull_meV_per_atom": 154, "magnetic_order": "none"}, "notes_on_the_results": {"notes": ["At Al, a coarser mesh of k-points changes the gradient by 47%.", "By Löwdin's projections, Al's p orbital along the axis of Vzz holds 0.59 electrons, and the two across it 0.57 each on average. These counts move charge from anions to cations, so they compare only between sites with like neighbours, and to about 0.03 electron. In our tests an imbalance of under 0.2 electron followed the gradient poorly.", "At Zn, Ga1, Ga2 and Ga3, a coarser mesh of k-points may change the gradient by up to a quarter, or by 0.04 × 10²¹ V/m² where it is small.", "The remaining notes are on the crystal's structure and ground state.", "Started from a learned potential's guess instead, DFT relaxes the crystal into another form, with space group P4/mmm and 17.48 Å³ per atom, which is 35 meV per atom lower, and which the energy above the hull doesn't count."]}, "run_times": {"this_property": ["r²SCAN single point with electric field gradients (11 atoms, 968 k-points): 15 s on 16 vCPUs (Intel Xeon).", "r²SCAN single point with electric field gradients (11 atoms, 486 k-points): 25 s on 4 vCPUs (Intel Xeon).", "r²SCAN single point (11 atoms, 486 k-points): 42 s on 4 vCPUs (Intel Xeon).", "Together these used 8.5 vCPU-minutes."]}}